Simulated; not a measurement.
{"formula": "MnGeF6", "space_group": "P2_1/c", "property": "band gap", "method": {"name": "HSE06, without phonons or spin–orbit coupling", "program": "dft"}, "notes": ["Excitations within a partly filled d shell can absorb light far below this gap.", "Coordinates of k are in the reciprocal axes of the conventional cell.", "The remaining notes are on the crystal's structure and ground state.", "r²SCAN+U can choose the wrong magnetic order, or give one to a crystal that really has none."], "structure": {"cell": {"a": 5.173, "b": 5.417, "c": 9.096, "beta": 124.39}, "sites": [["Mn", "2a", 0, 0, 0], ["Ge", "2d", 0.5, 0, 0.5], ["F", "4e", 0.163, 0.1773, 0.4468], ["F", "4e", 0.2771, 0.7197, 0.4477], ["F", "4e", 0.3791, 0.0229, 0.2718]], "relaxed_in": "r²SCAN+U (U = 1.7 eV on Mn)", "starting_structure": "a calculated one from the Alexandria database"}, "values": {"band_gap_eV": 5.17, "gap_type": "direct", "valence_top_at": "Γ", "conduction_bottom_at": "Γ", "least_direct_gap_eV": 5.17, "sizes_of_the_largest_moments_within_atomic_spheres_μB": {"Mn": 4.3}}, "ground_state": {"method": "r²SCAN+U", "program": "dft", "energy_above_hull_meV_per_atom": 0, "band_gap_eV": 4.03, "magnetic_order": "antiferromagnetic"}, "notes_on_the_results": {"notes": ["The valence bands are as high at the zone-boundary point k = (0, 0, 0.5), to within 0.01 eV."], "on_the_method": {"known_error": "We have no test on such salts of divalent manganese, and in our tests on ten ionic halides without moments, to which it gave 4 to 6 eV, HSE06 was 1.1 to 2.6 eV narrower than the measured band gap."}}, "run_times": {"this_property": ["HSE06 single point with band energies (16 atoms, 24 k-points, bands at 5 k-points, spin-polarised): 27 s on 16 vCPUs (AMD EPYC)."]}}